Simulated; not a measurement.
{"formula": "TiV2AuN", "space_group": "P4/mmm", "property": "optical response and colour of a metal", "method": {"name": "r²SCAN", "program": "dft", "known_error": "In our tests on 21 metals, its reflectance near 633 nm missed the measured one by 4 percentage points in the median, but by 19 to 28 in copper, TiN and AuAl₂, and in an earlier test by 38 in VN."}, "notes": ["The spectrum is that of independent particles, without local fields or spin–orbit coupling. The free electrons' damping isn't calculated, but taken as 0.1 eV. The transitions between bands are smeared by 0.1 eV, and their lifetimes, which would smooth peaks and dips, are left out.", "A reflectance is a flat surface's at normal incidence, and the colour is that of its mirror reflection in daylight. They and ε are means over polarisations. The film is free-standing and has that mean ε, and the sunlight is AM1.5G. The sphere is far smaller than the wavelength, and a value for a range is a mean over photon energy.", "The lowest plasmon is taken as the first energy at which ε₁ rises through zero with an ε₂ under 2, or under 5 if that zero is sharp. The strongest peak of energy loss can lie far higher. Over 8 eV ε₁ often grazes zero, so the plasmon can be many eV wide, and another zero could have counted. Its energy hasn't been tested against measurement.", "The remaining notes are on the crystal's structure and ground state.", "r²SCAN can give a metal moments that are too large, or that the real one lacks, and can choose the wrong order."], "caution": "Some of these results are doubtful; see the notes after them.", "structure": {"cell": {"a": 3.996, "c": 4.12}, "sites": [["Ti", "1a", 0, 0, 0], ["V", "2e", 0, 0.5, 0.5], ["Au", "1c", 0.5, 0.5, 0], ["N", "1b", 0, 0, 0.5]], "relaxed_in": "r²SCAN", "starting_structure": "a calculated one from the Alexandria database"}, "values": {"unscreened_plasma_energy_of_free_electrons_eV": 3.03, "polarisation_of_plasmon_and_onset": "across c", "lowest_plasmon_eV": 11.8, "interband_onset_eV": null, "reflectance_percent": {"450 nm": 54, "550 nm": 55, "633 nm": 54, "650 nm": 54}, "permittivity_at_633_nm": {"ε1": 7.1, "ε2": 25}, "interband_ε2": {"0.5 eV": 30, "0.75 eV": 22, "1 eV": 26, "1.25 eV": 29, "1.5 eV": 29, "2 eV": 25, "3 eV": 15, "5 eV": 7.5}, "colour_CIELAB": {"L*": 79, "a*": -2, "b*": 2, "C*": 3}, "sunlight_absorbed_by_an_opaque_piece_percent": 45, "daylight_through_a_10_nm_film_percent": 18, "width_of_hyperbolic_range_eV": null, "absorption_of_a_small_sphere_in_water_um2_per_um3": {"400 to 700 nm": 13, "700 to 1350 nm": 3.8}, "mean_interband_ε2_from_800_to_2500_nm": 27}, "ground_state": {"method": "r²SCAN", "program": "dft", "energy_above_hull_meV_per_atom": 0, "magnetic_order": "antiferromagnetic"}, "notes_on_the_results": {"notes": ["The free electrons' plasma energy is 3.03 eV (3.2 across c and 2.7 along c). The plasmon is given for light polarised across c, where the crystal conducts best. That polarisation's ε₁ first rises through zero at 0.57 eV, but with an ε₂ of 35 that is too damped to count as a plasmon. The lowest zero that is sharp, or has little loss, is the plasmon at 11.80 eV.", "Up to 8 eV, the mean ε₂ of the transitions between bands has local peaks of 29 at 1.3 eV and 12 at 5.8 eV. For light polarised across c, the ε₂ of the transitions between bands is already over 1 at 0.3 eV, the lowest energy that is looked at, so no onset is given. A clear window, in which it stays under 1 just above the plasmon, is looked for only where the plasmon lies under 5 eV.", "Between 0.5 and 5 eV, a small sphere of it in water absorbs with its most prominent peak at 4.33 eV, where its cross-section for each volume is 57 μm² per μm³ and ε is −1.9 + 7.4i for the polarisation that absorbs most. The sphere's plasmon needs ε₁ near −3.5 and a small ε₂.", "From 2.31 eV to 3.10 eV, ε₁ is negative for one polarisation and positive for another, and that is the widest of several such stretches. But to count as hyperbolic it has to be larger in size than ε₂ in both, and no such range is 0.05 eV wide. Within that stretch it comes nearest at 2.37 eV, where ε is −0.22 + 24i across c and 0.81 + 23i along c.", "r²SCAN puts the filled d bands of Au too high, so any transitions from them begin too low, in a true metal by some tenths of an eV. These are the figures of the magnetic order that is given, and can change much with that order. The plasma energy and colour can be far off if the moments are false. Its magnetic order, with its orbitals, has less symmetry than the structure, and so adds to any difference between polarisations. Domains, or warmth, would average that part out.", "The order of its spins splits polarisations that the structure makes alike, so its contrast between polarisations and any hyperbolic range may owe something to that order, and aren't given as values.", "The remaining notes are on the crystal's structure and ground state.", "In its magnetic order, a distortion strains the crystal by up to 0.8%, which is averaged out in the structure that is given."]}, "run_times": {"this_property": ["r²SCAN single point with independent-particle optics (10 atoms, 686 k-points, 136 bands, k·p interpolation between the k-points, spin-polarised): 84 s on 16 vCPUs (AMD EPYC)."]}}